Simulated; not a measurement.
{"formula": "Er2CoSi2", "space_group": "C2/m", "property": "relaxed structure and formation energy", "method": {"name": "r²SCAN", "program": "our DFT code", "known_error": "On magnetic metals in our tests, it missed measured formation enthalpies by 0.08 eV per atom and volumes by 2% on average. Its competing phases and elements may have used one too. Put on one zero, their energies agreed within 0.13 meV per atom in nine of ten, but about one magnetic run in fifty ended in another state."}, "notes": ["A learned potential took the relaxation's first steps, and DFT finished it. No distortion of lower symmetry was looked for, except any that an order of spins or orbitals brings, so the crystal may be unstable against one.", "The hull is built from a list of measured and predicted phases of these elements, in the same method. Most of those were relaxed by a learned potential and then loosely by DFT, which in a few left the potential's cell as it was.", "The states at the Fermi level are averaged over about 0.1 eV.", "A label such as Er1 counts that element's sites, in the structure's order.", "The formation energy is relative to hcp Er (taken without spin, though weak 5d moments would lower it by about 20 meV per atom), ferromagnetic fcc Co (lower in r²SCAN than its usual form) and diamond Si.", "Our list of phases has no other structure of this formula, so none was compared.", "Er is calculated as trivalent, with its 4f electrons held in the core, so their moment and levels are left out. Its PAW file is pslibrary's, regenerated with an added f projector that was set by agreement with VASP.", "Holding 4f in the core leaves false steps in formation energy from one lanthanide to the next. The energy above the hull mostly cancels these steps. r²SCAN puts the magnetic metals Cr, Fe and Co too low in energy beside many of their compounds, so one that has been made can seem unstable, most of all where that element is among its competing phases. In our tests, the formation energies of CoSb, Co₂P, Zr₂Co, HfCo₂, FeGe, FeSi and Cr₃Si lay about 0.1 to 0.2 eV per atom above measured ones, but those of Pt's alloys with Cr or Fe (CrPt₃, FePt, FePt₃ and Fe₃Pt) lay about as far below. A frozen 4f shell overstates the lanthanides' contraction. In our r²SCAN tests against measured cells, insulators' volumes were typically 2% too large with Pr or Nd and 1 to 2% too small with Dy to Tm, against 0.5% too large with Y, La or Lu.", "r²SCAN can give a metal moments that are too large, or that the real one lacks, and can choose the wrong order."], "caution": "Some of these results are doubtful; see the notes after them.", "structure": {"cell": {"a": 10.217, "b": 4.126, "c": 9.884, "beta": 119.07}, "sites": [["Er", "4i", 0.0025, 0, 0.3288], ["Er", "4i", 0.1876, 0, 0.1037], ["Co", "4i", 0.2713, 0, 0.6265], ["Si", "4i", 0.349, 0, 0.4346], ["Si", "4i", 0.4964, 0, 0.1254]], "relaxed_in": "r²SCAN", "before_relaxation": {"source": "a measured one from the Crystallography Open Database", "space_group": "C2/m", "cell": {"a": 10.285, "b": 4.114, "c": 9.884, "beta": 118.65}, "sites": [["Er", "4i", 0.0012, 0, 0.3278], ["Er", "4i", 0.1877, 0, 0.1077], ["Co", "4i", 0.2732, 0, 0.6289], ["Si", "4i", 0.3535, 0, 0.435], ["Si", "4i", 0.4911, 0, 0.1228]]}}, "values": {"formation_energy_eV_per_atom": -0.797, "energy_above_hull_meV_per_atom": 3, "band_gap_eV": 0.0, "states_at_fermi_level_per_eV_per_atom": 0.4, "unenhanced_sommerfeld_coefficient_mJ_per_K2_per_mol_of_atoms": 0.93, "density_g_per_cm3": 8.2, "volume_Å3_per_atom": 18.21, "magnetic_order_without_4f_moments": "ferrimagnetic", "kind_of_order_is_decided_in_this_method": true, "net_moment_without_4f_moments_μB_per_formula_unit": 0.38, "dimensions_of_bonding": 3, "is_polar": false, "nearest_neighbours_Å": {"Co–Si": 2.33, "Er–Si": 2.86}, "neighbours": {"Er1": "7 Si at 2.86 to 3.17 Å, 4 Co (1 at 2.89, 2 at 2.97 and 1 at 3.04 Å) and 4 Er (1 at 3.41 and 3 at 3.55 Å)", "Er2": "6 Si at 2.86 to 3.06 Å, 2 Co at 3.23 Å and 6 Er (1 at 3.36 and 5 at 3.55 Å)", "Co": "4 Si (2 at 2.33, 1 at 2.39 and 1 at 2.45 Å), 6 Er at 2.89 to 3.23 Å and 2 Co at 3.11 Å", "Si1": "3 Co (2 at 2.33 and 1 at 2.39 Å), 1 Si at 2.70 Å and 6 Er at 2.86 to 3.17 Å", "Si2": "1 Co at 2.45 Å, 1 Si at 2.52 Å (Co–Si–Si 121°) and 7 Er at 2.86 to 3.06 Å"}, "lowest_mixture_of_other_formulas": [{"formula": "ErCoSi", "space_group": "P4/nmm", "share_of_atoms": 0.6, "formation_energy_eV_per_atom": -0.733, "structure_is_by_analogy": true}, {"formula": "ErSi", "space_group": "Pnma", "share_of_atoms": 0.4, "formation_energy_eV_per_atom": -0.902, "structure_is_from": "the Materials Project"}], "energy_above_that_mixture_meV_per_atom": 3}, "measured": ["Measured at an unlisted temperature: a = 10.285 Å, b = 4.114 Å, c = 9.884 Å and β = 118.65° (Merlo et al., Journal of Alloys and Compounds 372, 80, 2004; COD 1532883). The relaxed volume is 0.8% smaller. In the measured cell, the relaxed fractional coordinates put every atom within 0.05 Å of its measured place.", "Measured: volume 18.35 Å³/atom (diffraction)."], "notes_on_the_results": {"notes": ["The relaxed crystal is itself among the listed phases, one from the Materials Project, and the Materials Project or the COD lists a sample in its space group.", "In its magnetic order, a distortion shifts atoms by up to 0.03 Å, which is averaged out in the structure that is given."]}, "run_times": {"relaxation_and_ground_state": ["The learned potential PET-OMat, first guess at the structure, which DFT may not use (10 atoms): 6 s on 4 vCPUs (AMD EPYC).", "Our DFT code, r²SCAN single point, 2 runs (10 atoms): 16 s (288 k-points, light settings) and 26 s (72 k-points, spin-polarised) on 4 vCPUs (AMD EPYC).", "Our DFT code, r²SCAN single point, 19 runs (spin-polarised): from 10 s (10 atoms, 300 k-points, light settings) to 75 s (40 atoms, 72 k-points, light settings) on 16 vCPUs (AMD EPYC), summing to 11 min.", "Our DFT code, r²SCAN relaxation, 2 runs (spin-polarised): 30 s (10 atoms, 240 k-points, 6 steps) and 54 s (20 atoms, 108 k-points, 5 steps) on 16 vCPUs (AMD EPYC).", "Our DFT code, r²SCAN single point, 3 runs (spin-polarised, light settings): from 25 s (20 atoms, 144 k-points) to 3.6 min (10 atoms, 288 k-points) on 16 vCPUs (AMD EPYC), summing to 4.7 min.", "Our DFT code, r²SCAN single point with band energies (20 atoms, 270 k-points, bands at 180 k-points, spin-polarised): 86 s on 16 vCPUs (AMD EPYC).", "Together these used 5.0 vCPU-hours."]}}